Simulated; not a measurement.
{"formula": "MgB12C2", "space_group": "C2/c", "property": "Bader charges", "method": {"name": "r²SCAN, with Bader's analysis of the density", "program": "our DFT code", "known_error": "In our tests on over 100 crystals, our DFT code's and VASP's mean charges of an element differed by 0.01 e in the median, and by about 0.3 e at most, in perchlorates, where our DFT code's match a calculation with all the electrons."}, "notes": ["Sites are numbered by element in the order of the structure's list, and are given only where an element's atoms differ by 0.05 e or more.", "A Bader charge is not an oxidation state: in a salt it's usually smaller, and in an alloy it also counts how the atoms share the space.", "Our own script averages the atoms' charges, and gives any maximum of the density on a bond between two like atoms of a non-metal or metalloid to those atoms.", "The remaining notes are on the crystal's structure and ground state.", "The gap in r²SCAN is typically 20 to 30% too narrow, by our tests."], "values": {"mean_charges_e": {"Mg": 1.71, "B": 0.25, "C": -2.34}, "charges_of_unlike_sites_e": {"B1": -0.41, "B2": 0.41, "B3": 0.6, "B4": 0.65, "B5": 0.65, "B6": -0.41}, "mean_basin_volumes_Å3": {"Mg": 5.1, "B": 6.5, "C": 13.5}}, "structure": {"cell": {"a": 7.243, "b": 8.759, "c": 7.239, "beta": 105.33}, "sites": [["Mg", "4e", 0, 0.1672, 0.25], ["B", "8f", 0.0752, 0.2529, 0.9786], ["B", "8f", 0.103, 0.083, 0.8523], ["B", "8f", 0.1026, 0.4239, 0.8534], ["B", "8f", 0.1303, 0.3611, 0.6201], ["B", "8f", 0.1312, 0.1442, 0.6184], ["B", "8f", 0.2283, 0.2504, 0.8254], ["C", "8f", 0.2471, 0.0406, 0.4977]], "relaxed_in": "r²SCAN", "starting_structure": "a calculated one from the Open Quantum Materials Database"}, "ground_state": {"method": "r²SCAN", "program": "our DFT code", "energy_above_hull_meV_per_atom": 0, "magnetic_order": "none"}, "run_times": {"this_property": ["Our DFT code, r²SCAN single point with Bader charges (30 atoms, 180 k-points): 24 s on 16 vCPUs (AMD EPYC)."]}}